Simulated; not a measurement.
{"formula": "Y3Zn4Ga2", "space_group": "C2/m", "property": "plasma frequency and Fermi velocity", "method": {"name": "r²SCAN", "program": "The DFT code and BoltzTraP2 26.3.1", "known_error": "In our tests on 28 metals, its plasma frequencies missed the measured ones by 13% in the median and were mostly too high, most of all in the magnets Fe and FeSn, at 1.7 and 2.6 times the measured."}, "notes": ["BoltzTraP2 interpolated the bands from 2664 irreducible k-points. The sums over the Fermi surface are at 300 K, without spin–orbit coupling. The plasma frequency is Drude's, unscreened. All electrons are taken to have one mean free path λ, which isn't calculated. Correlations that make electrons heavier are left out."], "values": {"plasma_frequency_eV": 4.36, "rms_fermi_velocity_1e5_m_per_s": 5.03, "resistivity_times_mean_free_path_1e-16_ohm_m2": 14.2, "lowest_plasma_frequency_eV": 4.04, "highest_plasma_frequency_eV": 4.84, "resistivity_times_mean_free_path_along_best_axis_1e-16_ohm_m2": 11.1, "resistivity_times_mean_free_path_along_worst_axis_1e-16_ohm_m2": 17.5}, "structure": {"cell": {"a": 10.51, "b": 4.361, "c": 8.405, "beta": 110.43}, "sites": [["Y", "2a", 0, 0, 0], ["Y", "4i", 0.3317, 0, 0.332], ["Zn", "4i", 0.0556, 0, 0.3912], ["Zn", "4i", 0.2803, 0, 0.9492], ["Ga", "4i", 0.3911, 0, 0.7247]], "relaxed_in": "r²SCAN", "starting_structure": "a calculated one from the Alexandria database"}, "ground_state": {"method": "r²SCAN", "program": "dft", "energy_above_hull_meV_per_atom": 19, "magnetic_order": "none"}, "notes_on_the_results": {"notes": ["The plasma frequency is 4.84 eV normal to the bc plane, 4.15 along c and 4.04 along b, with a root mean square of 4.36. On their own k-mesh, these sums have 0.58 states per eV and atom at the Fermi level.", "The resistivity times λ is 11.1 × 10⁻¹⁶ Ω m² at 9° from the normal to the bc plane, 15.8 at 9° from c and 17.5 along b, with a harmonic mean of 14.2."]}, "run_times": {"this_property": ["r²SCAN single point with band energies, 7 runs (9 atoms, 240 k-points): from 10 s (bands at 134 k-points) to 59 s (bands at 2,664 k-points) on 16 vCPUs (AMD EPYC), summing to 2.8 min.", "BoltzTraP2, band interpolation and Boltzmann transport, 4 runs (9 atoms, 6 bands): from 5 s (134 irreducible k-points) to 40 s (2,664 irreducible k-points) on 4 vCPUs (AMD EPYC), summing to 59 s.", "Together these used 48 vCPU-minutes."]}}